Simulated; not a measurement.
{"formula": "Mg(H2PO4)2·2H2O", "space_group": "P2_1/c", "property": "refractive index and optical absorption", "method": {"name": "r²SCAN+rVV10 by independent particles, moved to HSE06's gap, without excitons, local fields, phonons or spin–orbit coupling", "program": "dft", "known_error": "In our tests on 54 crystals with direct gaps over 1.2 eV, it missed the refractive index measured below the gap by 3% on average, while Abbe numbers were about a quarter too high, and absorption near the edge was often only half the measured."}, "notes": ["Local fields would lower the index and the absorption most for light polarised perpendicular to its layers. In our tests on four layered semiconductors, that index less the one within the layers was 0.2 to 0.6 too high, so a large birefringence may be half the real one, and a small one many times too small or of the wrong sign.", "The onsets share the error of HSE06's gap. In our tests on 19 crystals other than halides to which it gave over 6 eV, HSE06 missed the measured gap, mostly an edge of absorption, by 0.65 eV on average, and was usually too narrow.", "The remaining notes are on the crystal's structure and ground state.", "The gap in r²SCAN+rVV10 is typically 20 to 30% too narrow, by our tests."], "values": {"refractive_index_at_long_wavelengths": 1.54, "electronic_permittivity": 2.36, "refractive_index_at_589_nm": 1.54, "refractive_index_at_589_nm_by_polarisation": {"perpendicular to the bc plane": 1.52, "along b": 1.55, "along c": 1.56}, "birefringence_at_long_wavelengths": 0.042, "birefringence_at_589_nm": 0.042, "abbe_number": 94, "onset_of_direct_absorption_at_1_per_μm_eV": 8.53, "onset_above_band_gap_eV": 0.87, "onset_of_direct_absorption_at_10_per_μm_eV": 9.29, "direct_absorption_at_589_nm_per_μm": 0, "efficiency_of_an_ideal_solar_cell_0.5_μm_thick_by_direct_absorption_percent": 0.0}, "structure": {"cell": {"a": 5.225, "b": 9.89, "c": 8.53, "beta": 123.78}, "sites": [["Mg", "2a", 0, 0, 0], ["H", "4e", 0.1164, 0.2182, 0.5046], ["H", "4e", 0.4021, 0.5759, 0.3361], ["H", "4e", 0.4153, 0.0465, 0.7287], ["H", "4e", 0.4659, 0.6125, 0.1055], ["P", "4e", 0.1019, 0.714, 0.8425], ["O", "4e", 0.0069, 0.163, 0.8519], ["O", "4e", 0.1288, 0.1614, 0.6063], ["O", "4e", 0.1246, 0.6336, 0.3622], ["O", "4e", 0.4229, 0.6471, 0.9834], ["O", "4e", 0.4681, 0.0355, 0.2036]], "relaxed_in": "r²SCAN+rVV10", "starting_structure": "a calculated one from the Materials Project"}, "ground_state": {"method": "r²SCAN+rVV10", "program": "dft", "energy_above_hull_meV_per_atom": 0, "magnetic_order": "none"}, "notes_on_the_results": {"notes": ["Every transition is moved up by 1.34 eV, which makes the least direct gap 7.70 eV, as in HSE06. The band gap in HSE06 is 7.66 eV, and without phonons nothing is absorbed between the two.", "The transition across r²SCAN+rVV10's least direct gap, at Γ, is weak: its Kane energy 2|p|²/m is 0.01 eV, as a mean over polarisations. The first transition at that point whose mean Kane energy is 1 eV or more lies 1.14 eV higher.", "Direct absorption that is under 1 per μm, but can still matter in a thick piece, begins at the least direct gap of 7.70 eV.", "Some polarisation reaches 1 per μm at 8.34 eV, and at 8.87 eV all of them do, a spread of 0.53 eV. The first polarisation lies along a and the last along b, 90° apart.", "Up to 15 eV, the mean ε₂, smoothed, has a peak of 2.9 at 12.1 eV."]}, "run_times": {"this_property": ["HSE06 single point with band energies (42 atoms, 20 k-points, bands at 7 k-points): 36 s on 16 vCPUs (AMD EPYC).", "r²SCAN+rVV10 single point with independent-particle optics, 2 runs (42 atoms, 48 k-points): 18 s (1 k-point for the optics, 70 empty bands) and 3.1 min (100 empty bands) on 16 vCPUs (AMD EPYC).", "Together these used 65 vCPU-minutes."]}}